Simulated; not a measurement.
{"formula": "GaH2P3O10·2H2O", "space_group": "P2/c", "property": "Seebeck coefficient against doping and temperature", "of": {"carriers": "electrons"}, "method": {"name": "Boltzmann equation at a constant relaxation time, on HSE06's bands with spin–orbit coupling, as our own script fitted them to its levels and r²SCAN's", "program": "The DFT code and BoltzTraP2 26.3.1", "known_error": "In our only tests with gaps over 1 eV in r²SCAN, on three oxides and TiCoSb, whose gaps reach 2.2 eV, it fell short of all 14 measured coefficients, typically by a third. Our checks add no k-points between the lines that a note describes, so a value can occasionally be off by several times what they show, above all where many bands cross near an edge, as in a supercell."}, "notes": ["Each mass is that of one parabolic band with as many electrons and the same conductivity or Seebeck coefficient.", "The values without an axis are for grains of all orientations side by side. In so low a symmetry the axes are the conductivity's principal ones, which are found anew at each doping and temperature.", "While one sign of carrier conducts, the coefficient depends on how the relaxation time changes with energy, and not on its length. The second set of values has scattering in proportion to the density of states, which in doped crystals missed measurements by more, nearly always falling short, and sometimes had the wrong sign.", "The highest power factor is sought among the dopings of 10¹⁷ to 10²¹ per cm³ that give the coefficient the carriers' own sign, and leave the Fermi level within 0.5 eV of the gap.", "Doping only moves the Fermi level in the static crystal's bands, which is crude at 10²¹ per cm³. Phonon drag and polarons are left out, and whether the crystal can be so doped or so heated isn't calculated.", "The remaining notes are on the crystal's structure and ground state.", "The gap in r²SCAN+rVV10 is typically 20 to 30% too narrow, by our tests."], "caution": "Some of these results are doubtful; see the notes after them.", "structure": {"cell": {"a": 7.824, "b": 4.877, "c": 11.759, "beta": 96.44}, "sites": [["Ga", "2a", 0, 0, 0], ["H", "4g", 0.2996, 0.0918, 0.3728], ["H", "4g", 0.4773, 0.0459, 0.8615], ["H", "4g", 0.5048, 0.3777, 0.3647], ["P", "2e", 0, 0.7567, 0.25], ["P", "4g", 0.2263, 0.4924, 0.0965], ["O", "4g", 0.0773, 0.0833, 0.8517], ["O", "4g", 0.1449, 0.44, 0.7142], ["O", "4g", 0.1456, 0.3216, 0.5035], ["O", "4g", 0.1999, 0.1908, 0.0751], ["O", "4g", 0.4115, 0.1213, 0.3469], ["O", "4g", 0.4199, 0.4449, 0.6242]], "relaxed_in": "r²SCAN+rVV10", "starting_structure": "a calculated one from the Materials Cloud three-dimensional crystals database, as copied in the data set Massive Atomic Diversity"}, "values": {"net_doping_per_cm3": [1e+18, 1e+19, 1e+20, 1e+21], "seebeck_coefficient_microvolt_per_K": {"300 K": [-407, -216, -70, null], "600 K": [-497, -301, -126, null], "900 K": [-549, -352, -167, null]}, "seebeck_coefficient_with_scattering_by_density_of_states_microvolt_per_K": {"300 K": [-362, -175, -46, null], "600 K": [-450, -256, -90, null], "900 K": [-501, -305, -125, null]}, "seebeck_coefficient_by_axis_microvolt_per_K": {"best conducting": {"300 K": [-407, -216, -70, null], "600 K": [-497, -301, -126, null], "900 K": [-550, -353, -169, null]}, "second": {"300 K": [-407, -216, -70, null], "600 K": [-497, -301, -126, null], "900 K": [-549, -352, -167, null]}, "third": {"300 K": [-407, -216, -69, null], "600 K": [-496, -300, -125, null], "900 K": [-548, -351, -166, null]}}, "conductivity_over_relaxation_time_1e18_per_ohm_m_s": {"300 K": [0.055, 0.54, 5.3, null], "600 K": [0.053, 0.53, 5.2, null], "900 K": [0.052, 0.52, 5.1, null]}, "conductivity_over_relaxation_time_by_axis_1e18_per_ohm_m_s": {"best conducting": {"300 K": [0.056, 0.56, 5.4, null], "600 K": [0.055, 0.55, 5.4, null], "900 K": [0.054, 0.54, 5.3, null]}, "second": {"300 K": [0.055, 0.55, 5.3, null], "600 K": [0.054, 0.54, 5.2, null], "900 K": [0.053, 0.52, 5.1, null]}, "third": {"300 K": [0.053, 0.52, 5.1, null], "600 K": [0.051, 0.51, 5.0, null], "900 K": [0.05, 0.5, 4.8, null]}}, "fermi_level_above_the_conduction_band_bottom_eV": {"300 K": [-0.06, 0.01, 0.15, null], "600 K": [-0.17, -0.04, 0.13, null], "900 K": [-0.3, -0.12, 0.11, null]}, "conductivity_mass_in_electron_masses": {"300 K": [0.52, 0.52, 0.53, null], "600 K": [0.53, 0.53, 0.54, null], "900 K": [0.54, 0.54, 0.56, null]}, "seebeck_mass_in_electron_masses": {"300 K": [0.51, 0.51, 0.52, null], "600 K": [0.51, 0.51, 0.52, null], "900 K": [0.51, 0.51, 0.52, null]}, "highest_power_factor_over_relaxation_time_1e10_W_per_m_K2_s": {"300 K": 3.0, "600 K": 8.2, "900 K": 15}, "doping_at_that_power_factor_per_cm3": {"300 K": 3e+19, "600 K": 9e+19, "900 K": 1e+20}, "seebeck_coefficient_at_that_power_factor_microvolt_per_K": {"300 K": -130, "600 K": -136, "900 K": -140}, "gap_of_these_bands_eV": 7.47}, "ground_state": {"method": "r²SCAN+rVV10", "program": "dft", "energy_above_hull_meV_per_atom": 9, "magnetic_order": "none"}, "notes_on_the_results": {"notes": ["The bands are r²SCAN's, corrected by a fit to HSE06's own levels at 36 k-points. Near the edges the fit misses a point that is left out of it by about 6 meV, on average.", "The bands have a gap of 7.47 eV, against a gap of 6.23 eV in r²SCAN with spin–orbit coupling.", "Within 0.3 eV of their bottom, the conduction bands have minima at Γ (one valley).", "The sums count the calculated bands' states within 1.2 eV of the band edges, with BoltzTraP2's limit on the Fermi function's argument (fd._FD_XMAX) set to 60. For the second set, our script finds the mean squared velocity at each energy in bins of 0.005 meV, on up to eight randomly shifted k-meshes.", "BoltzTraP2 interpolated the bands from 265 k-points that symmetry leaves distinct, and misses further points near the edges by about 1 meV. The crystal's lattice planes lie up to 11.7 Å apart, so each k-point near a band edge was put on a line of 12 across the zone, at right angles to those planes. As a check, the sums were repeated with lines of half as many, and with a Fourier series that is smoother from one line to the next, each time with other random shifts. That changes the given tables of Seebeck coefficients and conductivities by 4% or less, with a coefficient's size taken as at least 86 μV/K and at most 500.", "A null Seebeck coefficient at one doping is where the Fermi level would lie over 0.5 eV beyond the gap, which wasn't calculated."]}, "run_times": {"this_property": ["r²SCAN single point (44 atoms, 24 k-points): 17 s on 4 vCPUs (AMD EPYC).", "r²SCAN single point (44 atoms, 96 k-points): 15 s on 16 vCPUs (AMD EPYC).", "r²SCAN single point with band energies, 2 runs (44 atoms, 24 k-points): 8 s (bands at 11 k-points) and 17 s (bands at 76 k-points) on 16 vCPUs (AMD EPYC).", "r²SCAN+SOC single point with band energies, 6 runs (44 atoms, 24 k-points): from 26 s (bands at 10 k-points) to 3.0 min (bands at 75 k-points) on 16 vCPUs (Intel Xeon), summing to 6.0 min.", "Gaussian-process model of a hybrid's correction to the bands, 3 runs: 1 to 2 s each on 4 vCPUs (AMD EPYC), summing to 4 s.", "HSE06+SOC single point with band energies, 5 runs (44 atoms, 12 k-points, bands at 6 k-points, light settings): 1.8 to 3.9 min each on 32 vCPUs (Intel Xeon), summing to 14 min.", "r²SCAN+SOC single point with band energies, 3 runs (44 atoms, 24 k-points): from 1.9 min (bands at 53 k-points) to 3.0 min (bands at 54 k-points) on 16 vCPUs (Intel Xeon), summing to 7.0 min.", "BoltzTraP2, band interpolation and Boltzmann transport, 3 runs (44 atoms, 21 bands): from 30 s to 32 s (both of those: 265 irreducible k-points) on 4 vCPUs (AMD EPYC), summing to 92 s.", "BoltzTraP2, band interpolation and search for valleys (44 atoms, 21 bands, 111 irreducible k-points): 3 s on 4 vCPUs (AMD EPYC).", "Together these used 11 vCPU-hours."]}}